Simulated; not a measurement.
{"formula": "Pt3Sn", "space_group": "Pm-3m", "property": "relaxed structure and formation energy", "method": {"name": "r²SCAN", "program": "our DFT code", "known_error": "On alloys and other crystals with few anions or none in our tests, it missed measured formation enthalpies by 0.05 eV per atom and volumes by 1.5% on average."}, "notes": ["A learned potential took the relaxation's first steps, and DFT finished it. No distortion of lower symmetry was looked for, except any that an order of spins or orbitals brings, so the crystal may be unstable against one.", "The values with spin–orbit coupling rest on a further run, with no atom moved. All the others leave it out. In our tests on six compounds, our DFT code and VASP differed by 0.01 eV per atom on average in the coupling's effect on the formation energy.", "The hull is built from a list of measured and predicted phases of these elements, in the same method. Most of those were relaxed by a learned potential and then loosely by DFT, which in a few left the potential's cell as it was.", "In our tests the cohesive energies of 22 transition metals missed by 0.4 eV per atom on average, and a compound carries its elements' errors in proportion.", "The states at the Fermi level are averaged over about 0.1 eV.", "The formation energy is relative to fcc Pt and grey Sn.", "The relaxed crystal is itself among the listed phases, one from the Materials Project.", "r²SCAN puts grey tin, the reference for Sn, about 0.1 eV per atom too far below white tin, the metal (against the real difference in Mehl et al., arXiv:2010.07168). So a metal's formation energy can be about 0.1 eV too high for each Sn atom, as our fit to measured intermetallics also finds, with a wide scatter. That changes its energy above the hull only where elemental Sn is a competing phase."], "values": {"formation_energy_eV_per_atom": -0.393, "energy_above_hull_meV_per_atom": 0, "cohesive_energy_eV_per_atom": 5.47, "band_gap_eV": 0.0, "states_at_fermi_level_per_eV_per_atom": 0.3, "unenhanced_sommerfeld_coefficient_mJ_per_K2_per_mol_of_atoms": 0.71, "density_g_per_cm3": 17.92, "volume_Å3_per_atom": 16.31, "magnetic_order": "none", "formation_energy_with_spin_orbit_eV_per_atom": -0.351, "band_gap_with_spin_orbit_eV": 0.0, "states_at_fermi_level_with_spin_orbit_per_eV_per_atom": 0.37, "dimensions_of_bonding": 3, "is_polar": false, "nearest_neighbours_Å": {"Pt–Pt": 2.85, "Pt–Sn": 2.85}, "neighbours": {"Pt": "8 Pt at 2.85 Å and 4 Sn at 2.85 Å [cuboctahedron]", "Sn": "12 Pt at 2.85 Å [cuboctahedron]"}, "lowest_mixture_of_other_formulas": [{"formula": "Pt5Sn2", "space_group": "P4/mmm", "share_of_atoms": 0.795, "formation_energy_eV_per_atom": -0.389, "structure_is_from": "OQMD"}, {"formula": "Pt8Sn", "space_group": "I4/mmm", "share_of_atoms": 0.204, "formation_energy_eV_per_atom": -0.17, "structure_is_from": "Alexandria"}], "energy_above_that_mixture_meV_per_atom": -48}, "measured": ["Measured at an unlisted temperature: a = 4.000 Å (Ellner, Journal of the Less-Common Metals 78, 21, 1981; COD 1523555). The relaxed volume is 1.9% larger.", "The measured enthalpy of formation is −0.52 ± 0.022 eV per atom, at 298 K, by direct calorimetry, taken here to be of the form with space group Pm-3m (Ferro et al., 1973).", "The measured melting point is 1675 K, by differential thermal analysis (Durussel et al., Journal of Alloys and Compounds, 1994).", "The measured binding energy of the core level of its Pt atoms is 70.9 eV, for the 4f7/2 line, counted from the Fermi level, by x-ray photoemission, on a single crystal (Hoheisel et al., Physical Review B, 2002).", "The measured binding energy of the core level of its Sn atoms is 485.3 eV, for the 3d5/2 line, counted from the Fermi level, by x-ray photoemission, on a single crystal (Hoheisel et al., Physical Review B, 2002).", "A measured enthalpy of formation is usually for about 298 K, and from the elements in their standard states. It includes zero-point motion and the heat that the compound and its elements take up from 0 K, which a calculated formation energy leaves out.", "Measured: formation enthalpy -0.5204 eV/atom (298 K, direct calorimetry).", "Measured: formation enthalpy -200.8 kJ/mol (298 K, direct calorimetry).", "Measured: formation enthalpy -200 kJ/mol (give or take 0.022, at 298 K, by direct calorimetry).", "Measured: volume 16.00 Å³/atom (diffraction)."], "structure": {"cell": {"a": 4.025}, "sites": [["Pt", "3c", 0, 0.5, 0.5], ["Sn", "1a", 0, 0, 0]], "relaxed_in": "r²SCAN", "before_relaxation": {"source": "a measured one from the Crystallography Open Database", "space_group": "Pm-3m", "cell": {"a": 4}, "sites": [["Pt", "3c", 0, 0.5, 0.5], ["Sn", "1a", 0, 0, 0]]}}, "notes_on_the_results": {"notes": ["Another structure of this formula, one built by analogy with a form of Ni₃Sn, in space group P6_3/mmc, lies 84 meV per atom above the crystal.", "No lower state came from starting with parallel spins."]}, "run_times": {"relaxation_and_ground_state": ["Our DFT code, r²SCAN single point, 4 runs (4 atoms): from 4 s (500 k-points, light settings) to 15 s (500 k-points, spin-polarised, light settings) on 4 vCPUs, summing to 35 s.", "Our DFT code, r²SCAN relaxation, 2 runs (4 atoms): 22 s (9×9×9 k-mesh, 5 steps) and 50 s (3,456 k-points, 4 steps) on 4 vCPUs.", "Our DFT code, r²SCAN single point with band energies (4 atoms, 686 k-points, bands at 140 k-points): 10 s on 4 vCPUs (AMD EPYC).", "Our DFT code, r²SCAN single point with density of states (4 atoms, 2,000 k-points): 6 s on 4 vCPUs (AMD EPYC).", "Our DFT code, r²SCAN+SOC single point with density of states (4 atoms, 2,000 k-points): 38 s on 4 vCPUs (AMD EPYC).", "Together these used 11 vCPU-minutes."]}}